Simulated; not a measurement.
{"formula": "Ba2Au4In3Sb", "space_group": "P-4m2", "property": "Bader charges", "method": {"name": "r²SCAN, with Bader's analysis of the density", "program": "our DFT code", "known_error": "In our tests on over 100 crystals, our DFT code's and VASP's mean charges of an element differed by 0.01 e in the median, and by about 0.3 e at most, in perchlorates, where our DFT code's match a calculation with all the electrons."}, "notes": ["Sites are numbered by element in the order of the structure's list, and are given only where an element's atoms differ by 0.05 e or more.", "A Bader charge is not an oxidation state: in a salt it's usually smaller, and in an alloy it also counts how the atoms share the space.", "Our own script averages the atoms' charges, and gives any maximum of the density on a bond between two like atoms of a non-metal or metalloid to those atoms.", "Electrons between the atoms, as in an electride, count as an atom's unless the density has a maximum there.", "The values leave out spin–orbit coupling."], "structure": {"cell": {"a": 4.961, "c": 10.824}, "sites": [["Ba", "2g", 0, 0.5, 0.2466], ["Au", "1a", 0, 0, 0], ["Au", "1b", 0.5, 0.5, 0], ["Au", "2g", 0, 0.5, 0.6321], ["In", "1c", 0.5, 0.5, 0.5], ["In", "2g", 0, 0.5, 0.8847], ["Sb", "1d", 0, 0, 0.5]], "relaxed_in": "r²SCAN", "starting_structure": "a calculated one from the Alexandria database"}, "values": {"mean_charges_e": {"Ba": 1.34, "Au": -0.96, "In": 0.41, "Sb": -0.08}, "charges_of_unlike_sites_e": {"Au1": -0.92, "Au2": -0.91, "Au3": -1.0, "In1": 0.33, "In2": 0.45}, "mean_basin_volumes_Å3": {"Ba": 27.5, "Au": 28.9, "In": 22.5, "Sb": 28.2}}, "ground_state": {"method": "r²SCAN", "program": "our DFT code", "energy_above_hull_meV_per_atom": 89, "magnetic_order": "none"}, "run_times": {"this_property": ["Our DFT code, r²SCAN single point with Bader charges (10 atoms, 384 k-points): 46 s on 4 vCPUs (AMD EPYC)."]}}